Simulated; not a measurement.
{"formula": "Zr2Pt2GaBi", "space_group": "I-42d", "property": "infrared spectrum", "method": {"name": "r²SCAN, from the harmonic vibrations at Γ and the Born charges", "program": "dft", "known_error": "In our tests of r²SCAN on 200 measured infrared and Raman lines of 41 crystals, half of the frequencies were within 1.6% and nine in ten within 7%, soft ones worst, but no intensity was compared with a measurement."}, "notes": ["By symmetry, the optical modes are 2A1 + 4B1, seen in Raman spectra alone; 4B2 + 10E, seen in both Raman and infrared spectra; and 3A2, seen in neither.", "Only a few kinds of bond are examined in naming a mode's motion, so it may also stretch others.", "The lines are at their harmonic, transverse frequencies. Stability away from Γ wasn't calculated. Intensities are areas, averaged over directions and for a mole of the formula as it's written. A relative one has the largest as 100, and is null where symmetry forbids the line. Brackets give the direction of the field that is absorbed. Only the main shares of the kinetic energy are given.", "The values leave out spin–orbit coupling.", "The remaining notes are on the crystal's structure and ground state.", "In an intermetallic compound, boride, carbide or silicide of a transition metal, the gap in r²SCAN can be too wide as well as too narrow.", "With spin–orbit coupling a gap in r²SCAN is usually too narrow, so it needn't be nearer the real one than the gap without."], "caution": "Some of these results are doubtful; see the notes after them.", "structure": {"cell": {"a": 6.359, "c": 12.672}, "sites": [["Zr", "8c", 0, 0, 0.2442], ["Pt", "8d", 0.2343, 0.25, 0.125], ["Ga", "4a", 0, 0, 0], ["Bi", "4b", 0, 0, 0.5]], "relaxed_in": "r²SCAN", "starting_structure": "a calculated one from the Open Quantum Materials Database"}, "values": {"infrared_active_lines": 14, "strongest_line_cm-1": 155, "its_intensity_km_per_mol": 223, "total_intensity_km_per_mol": 938, "highest_polar_longitudinal_frequency_cm-1": 232, "lines": [{"frequency_cm-1": 82, "symmetry": "E (⊥ c)", "relative_intensity": 2, "raman_active": true, "kinetic_energy": "Bi 52%, Pt 37%"}, {"frequency_cm-1": 85, "symmetry": "B1", "relative_intensity": null, "raman_active": true, "kinetic_energy": "Bi 65%, Pt 24%"}, {"frequency_cm-1": 93, "symmetry": "E (⊥ c)", "relative_intensity": 4, "raman_active": true, "kinetic_energy": "Pt 81%"}, {"frequency_cm-1": 101, "symmetry": "B2 (∥ c)", "relative_intensity": 10, "raman_active": true, "kinetic_energy": "Pt 58%, Bi 37%"}, {"frequency_cm-1": 112, "symmetry": "A2", "relative_intensity": null, "raman_active": false, "kinetic_energy": "Pt 97%"}, {"frequency_cm-1": 113, "symmetry": "E (⊥ c)", "relative_intensity": 0, "raman_active": true, "kinetic_energy": "Pt 37%, Bi 28%, Zr 24%"}, {"frequency_cm-1": 115, "symmetry": "A1", "relative_intensity": null, "raman_active": true, "kinetic_energy": "Pt 94%"}, {"frequency_cm-1": 120, "symmetry": "E (⊥ c)", "relative_intensity": 0, "raman_active": true, "kinetic_energy": "Bi 39%, Pt 29%, Zr 26%", "motion": "stretches Pt–Bi"}, {"frequency_cm-1": 129, "symmetry": "E (⊥ c)", "relative_intensity": 2, "raman_active": true, "kinetic_energy": "Ga 61%, Zr 34%"}, {"frequency_cm-1": 134, "symmetry": "A2", "relative_intensity": null, "raman_active": false, "kinetic_energy": "Pt 91%"}, {"frequency_cm-1": 135, "symmetry": "B1", "relative_intensity": null, "raman_active": true, "kinetic_energy": "Pt 50%, Ga 33%"}, {"frequency_cm-1": 147, "symmetry": "B2 (∥ c)", "relative_intensity": 1, "raman_active": true, "kinetic_energy": "Pt 49%, Bi 39%", "motion": "stretches Pt–Bi"}, {"frequency_cm-1": 155, "symmetry": "E (⊥ c)", "relative_intensity": 100, "raman_active": true, "kinetic_energy": "Ga 48%, Pt 32%, Bi 16%"}, {"frequency_cm-1": 156, "symmetry": "B1", "relative_intensity": null, "raman_active": true, "kinetic_energy": "Ga 38%, Bi 25%, Pt 24%"}, {"frequency_cm-1": 167, "symmetry": "B2 (∥ c)", "relative_intensity": 71, "raman_active": true, "kinetic_energy": "Ga 71%, Pt 26%"}, {"frequency_cm-1": 183, "symmetry": "E (⊥ c)", "relative_intensity": 89, "raman_active": true, "kinetic_energy": "Zr 68%, Ga 17%"}, {"frequency_cm-1": 191, "symmetry": "E (⊥ c)", "relative_intensity": 0, "raman_active": true, "kinetic_energy": "Zr 56%, Ga 31%"}, {"frequency_cm-1": 194, "symmetry": "A1", "relative_intensity": null, "raman_active": true, "kinetic_energy": "Zr 94%"}, {"frequency_cm-1": 196, "symmetry": "A2", "relative_intensity": null, "raman_active": false, "kinetic_energy": "Zr 88%"}, {"frequency_cm-1": 197, "symmetry": "B2 (∥ c)", "relative_intensity": 55, "raman_active": true, "kinetic_energy": "Zr 63%, Pt 21%, Ga 16%"}, {"frequency_cm-1": 218, "symmetry": "E (⊥ c)", "relative_intensity": 22, "raman_active": true, "kinetic_energy": "Zr 76%"}, {"frequency_cm-1": 219, "symmetry": "B1", "relative_intensity": null, "raman_active": true, "kinetic_energy": "Zr 65%, Ga 29%"}, {"frequency_cm-1": 228, "symmetry": "E (⊥ c)", "relative_intensity": 65, "raman_active": true, "kinetic_energy": "Zr 78%"}]}, "ground_state": {"method": "r²SCAN", "program": "dft", "energy_above_hull_meV_per_atom": 0, "magnetic_order": "none"}, "notes_on_the_results": {"notes": ["The second strongest line, at 183 cm⁻¹, is 89% as strong as the strongest, so a small error could make them change places.", "The Born charges, as means over directions and each element's atoms, are 2.48 for Zr, −3.73 for Pt, 1.48 for Ga and 1.00 for Bi. A line's dipole needn't follow from the mean Born charges, since their principal values run from 1.96 to 3.03 for Zr."]}, "run_times": {"this_property": ["r²SCAN DFPT Γ-point phonons, permittivity and Born charges with their ground state (12 atoms, 5×5×5 k-mesh, further k-points of its own for the field's response): 84 s on 16 vCPUs (AMD EPYC)."]}}